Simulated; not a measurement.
{"formula": "Ga2Se3", "space_group": "Cc", "property": "relaxed structure and ground state", "method": {"name": "OFR2", "program": "VASP 6.6.1", "in_general": "The crystal is relaxed with density functional theory in VASP, a plane-wave PAW code, using OFR2, a meta-GGA functional that takes the density's Laplacian in place of the orbitals' kinetic energy, with spin. DFT starts from a learned potential's guess (PET-MAD or PET-OMat) where that lies near the starting structure, and from the starting structure too where the guess goes far. A few collinear magnetic orders are tried wherever a moment survives, and the relaxation keeps the starting symmetry unless such an order lowers it. All this is at 0 K, for perfectly ordered crystals, without zero-point energy, spin–orbit coupling, a Hubbard U or long-range dispersion forces. VASP gives the energies, forces and stresses, and our own optimiser moves the atoms and the cell, with the stress corrected for the finite cutoff. In our tests 14 of 17 magnets with up to four atoms gave a result, for 4 to 38 core-hours each, and most larger ones hadn't after three hours on 16 CPUs. Its stress missed its energy's slope by enough to move the volumes of elemental H, Mn and Fe by 4 to 5%, and its forces on Zr were noisy by up to 0.08 eV/Å. Two elements that it doesn't take here converged in it to energies that seem too low by over 0.1 eV per atom, and a compound could do the same.", "caveats": ["In our tests this functional took one or more elements, which it isn't run on, to energies that seem too low by over 0.1 eV per atom. A compound could do the same."]}, "structure": {"cell": {"a": 6.673, "b": 11.687, "c": 6.645, "beta": 108.72}, "sites": [["Ga", "4a", 0, 0.0858, 0], ["Ga", "4a", 0.0314, 0.2513, 0.5039], ["Se", "4a", 0.1312, 0.4163, 0.3586], ["Se", "4a", 0.1427, 0.2606, 0.8918], ["Se", "4a", 0.1674, 0.0778, 0.3866]], "relaxed_in": "OFR2", "starting_structure": "a measured one from the Crystallography Open Database", "before_relaxation": {"space_group": "Cc", "cell": {"a": 6.66, "b": 11.65, "c": 6.66, "beta": 108.12}, "sites": [["Ga", "4a", 0, 0.0798, 0], ["Ga", "4a", 0.0301, 0.2568, 0.5033], ["Se", "4a", 0.1312, 0.4207, 0.3632], ["Se", "4a", 0.1411, 0.2572, 0.8927], ["Se", "4a", 0.1678, 0.0818, 0.3884]]}}, "values": {"volume_Å3_per_atom": 24.54, "density_g_per_cm3": 5.09, "formation_energy_eV_per_atom": -0.62, "band_gap_eV": 1.32, "least_direct_gap_eV": 1.32, "magnetic_order": "none"}, "measured": ["Measured at an unlisted temperature: a = 6.660 Å, b = 11.650 Å, c = 6.660 Å and β = 108.12° (Acta Crystallographica C 39, 968, 1983; COD 2020137). The relaxed volume is 0.1% smaller. In the measured cell, the relaxed fractional coordinates put every atom within 0.08 Å of its measured place."], "notes_on_the_results": {"notes": ["Relaxed Ga₂Se₃: space group Cc, 10 atoms in the primitive cell, 24.54 Å³ per atom, 5.09 g/cm³", "Neighbours: Ga1 has 4 Se (1 at 2.34, 2 at 2.45 and 1 at 2.46 Å) [GaSe₄ tetrahedron, angles 101 to 119°]. Ga2 has 4 Se (1 at 2.35, 2 at 2.45 and 1 at 2.46 Å) [GaSe₄ tetrahedron, angles 105 to 112°]. Se1 has 2 Ga at 2.34 and 2.35 Å (103° apart). Se2 has 3 Ga (1 at 2.45 and 2 at 2.46 Å). Se3 has 3 Ga at 2.45 Å. The shortest Ga–Ga distance is 3.67 Å.", "Formation energy: −0.620 eV per atom, from α-Ga (space group Cmce) and trigonal Se (space group P3_121).", "Magnetism: no moments survive from a start with parallel spins.", "Band gap (OFR2): 1.32 eV, direct, at Γ."]}, "run_times": {"this_calculation": ["VASP, OFR2 single point (10 atoms, 3×3×3 k-mesh, spin-polarised, light settings): 1.8 min on 4 vCPUs (Intel Xeon).", "VASP, OFR2 single point (10 atoms, 100 k-points): 2.0 min on 16 vCPUs (AMD EPYC).", "The learned potential PET-OMat, finite-difference Hessian to precondition DFT's relaxation (10 atoms): 8 s on 4 vCPUs (AMD EPYC).", "VASP, OFR2 relaxation (10 atoms, 3×3×3 k-mesh, 3 steps): 2.1 min on 16 vCPUs (AMD EPYC).", "VASP, OFR2 single point with band energies (10 atoms, 36 k-points, bands at 102 k-points): 3.7 min on 16 vCPUs (AMD EPYC).", "Together these used 2.2 vCPU-hours."]}}